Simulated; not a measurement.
{"formula": "C24H36N2O6S2", "space_group": "P-1", "property": "relaxed structure and formation energy", "method": {"name": "r²SCAN+rVV10", "program": "dft", "known_error": "On molecular and organic crystals with hydrogen in our tests, none with a Hubbard U, it put 14 formation energies 0.1 eV per atom below their measured enthalpies, and made volumes 5% too small, on average. Its competing phases and elements may have used any of our builds. Put on one zero, their energies agreed within 0.13 meV per atom in nine of ten, but about one magnetic run in fifty ended in another state."}, "notes": ["The hull is built from a list of measured and predicted phases of these elements, in the same method. Most of those were relaxed by a learned potential and then loosely by DFT, which in a few left the potential's cell as it was.", "The formation energy leaves out zero-point energy, which matters with so much hydrogen, and in our tests those of compounds rich in N–H bonds lay 0.06 to 0.19 eV per atom below their measured enthalpies.", "The cohesive energy is relative to free atoms, and not to free molecules.", "An organic compound can lie far above the hull and still keep, since its bonds change only over high barriers.", "The groups are judged by their atoms' distances, and leave out bonds to metals.", "A label such as C1 counts that element's sites, in the structure's order.", "The formation energy is relative to graphite, H₂ molecules, O₂ molecules, N₂ molecules and orthorhombic S₈.", "Our list of phases has no other structure of this formula, so none was compared.", "In a crystal of molecules, the gap in r²SCAN+rVV10 was typically 35 to 45% narrower than by G₀W₀ in our tests."], "values": {"formation_energy_eV_per_atom": -0.296, "energy_above_hull_meV_per_atom": 113, "cohesive_energy_eV_per_atom": 4.61, "band_gap_eV": 2.36, "gap_is_direct": false, "least_direct_gap_eV": 2.37, "density_g_per_cm3": 1.4, "volume_Å3_per_atom": 8.69, "magnetic_order": "none", "covalent_groups_of_non_metals_per_formula_unit": {"C5H14N": 2, "C14H8O6S2": 1}, "dimensions_of_bonding": 0, "is_polar": false, "nearest_neighbours_Å": {"H–N": 1.03, "C–H": 1.08, "C–C": 1.36, "O–S": 1.46}, "neighbours": {"C1, C3 and C4": "2 H at 1.10 Å (105 to 107° apart) and 2 C at 1.51 to 1.52 Å (C–C–C 110 to 114°)", "C2": "2 H at 1.09 Å (108° apart), 1 N at 1.49 Å and 1 C at 1.51 Å (N–C–C 112°)", "C5": "3 H at 1.09 Å and 1 C at 1.52 Å", "C6, C7, C8 and C9": "1 H at 1.08 to 1.09 Å and 2 C at 1.36 to 1.42 Å (C–C–C 120 to 122°)", "C10 and C11": "3 C at 1.40 to 1.44 Å", "C12": "2 C at 1.37 and 1.42 Å (121° apart) and 1 S at 1.78 Å", "H1, H2, H3, H4, H5, H6, H7, H8, H10, H11, H12, H13, H14, H15 and H17": "1 C at 1.08 to 1.10 Å", "H9, H16 and H18": "1 N at 1.03 Å, facing 1 O at 1.84 to 1.89 Å (N–H···O 150 to 164°)", "O1, O2 and O3": "1 S at 1.46 to 1.47 Å", "N": "3 H at 1.03 Å and 1 C at 1.49 Å", "S": "3 O (2 at 1.46 and 1 at 1.47 Å) and 1 C at 1.78 Å"}, "lowest_mixture_of_other_formulas": [{"formula": "CH4", "space_group": "I-43m", "share_of_atoms": 0.286, "formation_energy_eV_per_atom": -0.258, "structure_is_from": "the Materials Project"}, {"formula": "C", "share_of_atoms": 0.286}, {"formula": "H2O", "space_group": "R-3", "share_of_atoms": 0.257, "formation_energy_eV_per_atom": -1.067, "structure_is_from": "the Materials Project"}, {"formula": "(NH4)2S", "space_group": "Fm-3m", "share_of_atoms": 0.118, "formation_energy_eV_per_atom": -0.377, "structure_is_from": "OQMD"}, {"formula": "(NH4)2S5", "space_group": "P2_1/c", "share_of_atoms": 0.054, "formation_energy_eV_per_atom": -0.3, "structure_is_from": "the Materials Project"}], "energy_above_that_mixture_meV_per_atom": 113}, "structure": {"cell": {"a": 5.613, "b": 7.469, "c": 15.014, "alpha": 77.89, "beta": 81.48, "gamma": 86.08}, "sites": [["C", "2i", 0.0119, 0.0459, 0.3512], ["C", "2i", 0.0473, 0.8087, 0.9074], ["C", "2i", 0.08, 0.0868, 0.2473], ["C", "2i", 0.1326, 0.8486, 0.805], ["C", "2i", 0.2322, 0.985, 0.3997], ["C", "2i", 0.2426, 0.4686, 0.3559], ["C", "2i", 0.2806, 0.4111, 0.5207], ["C", "2i", 0.3136, 0.3611, 0.6866], ["C", "2i", 0.329, 0.54, 0.2666], ["C", "2i", 0.3713, 0.4802, 0.4291], ["C", "2i", 0.403, 0.4296, 0.5926], ["C", "2i", 0.4444, 0.3765, 0.7544], ["H", "2i", 0.0611, 0.3128, 0.0717], ["H", "2i", 0.0613, 0.0752, 0.073], ["H", "2i", 0.0791, 0.8329, 0.6268], ["H", "2i", 0.1228, 0.0598, 0.6294], ["H", "2i", 0.071, 0.4032, 0.3727], ["H", "2i", 0.1104, 0.3429, 0.5361], ["H", "2i", 0.1652, 0.9639, 0.2252], ["H", "2i", 0.1411, 0.2967, 0.7044], ["H", "2i", 0.1859, 0.7564, 0.0307], ["H", "2i", 0.2183, 0.1905, 0.2284], ["H", "2i", 0.2221, 0.7258, 0.7842], ["H", "2i", 0.1878, 0.9478, 0.4743], ["H", "2i", 0.2664, 0.955, 0.7888], ["H", "2i", 0.2267, 0.5345, 0.2115], ["H", "2i", 0.3225, 0.8661, 0.3758], ["H", "2i", 0.3514, 0.661, 0.9504], ["H", "2i", 0.3628, 0.0933, 0.384], ["H", "2i", 0.3588, 0.8898, 0.9456], ["O", "2i", 0.08, 0.2622, 0.8753], ["O", "2i", 0.3877, 0.4292, 0.9212], ["O", "2i", 0.4772, 0.1192, 0.8986], ["N", "2i", 0.2524, 0.7768, 0.962], ["S", "2i", 0.3367, 0.2899, 0.8718]], "relaxed_in": "r²SCAN+rVV10", "before_relaxation": {"source": "a measured one from the Crystallography Open Database", "space_group": "P-1", "cell": {"a": 5.925, "b": 7.508, "c": 14.947, "alpha": 77.02, "beta": 82.66, "gamma": 86.15}, "sites": [["C", "2i", 0.025, 0.04, 0.3506], ["C", "2i", 0.0446, 0.8131, 0.9065], ["C", "2i", 0.086, 0.0842, 0.2475], ["C", "2i", 0.1251, 0.8563, 0.8047], ["C", "2i", 0.244, 0.9856, 0.3973], ["C", "2i", 0.2493, 0.4715, 0.3553], ["C", "2i", 0.2844, 0.4169, 0.5216], ["C", "2i", 0.3162, 0.3692, 0.6872], ["C", "2i", 0.3329, 0.5383, 0.2667], ["C", "2i", 0.3742, 0.4822, 0.4293], ["C", "2i", 0.4057, 0.4336, 0.5926], ["C", "2i", 0.4428, 0.3824, 0.755], ["H", "2i", 0.0455, 0.2925, 0.0794], ["H", "2i", 0.0466, 0.0863, 0.0782], ["H", "2i", 0.0477, 0.8559, 0.6303], ["H", "2i", 0.0759, 0.0587, 0.6327], ["H", "2i", 0.0851, 0.4163, 0.377], ["H", "2i", 0.1114, 0.3595, 0.54], ["H", "2i", 0.1569, 0.979, 0.2291], ["H", "2i", 0.1596, 0.3048, 0.7092], ["H", "2i", 0.1847, 0.7504, 0.0224], ["H", "2i", 0.1888, 0.1811, 0.2317], ["H", "2i", 0.1996, 0.751, 0.7872], ["H", "2i", 0.2043, 0.9514, 0.4626], ["H", "2i", 0.2292, 0.9527, 0.7911], ["H", "2i", 0.2525, 0.5342, 0.2063], ["H", "2i", 0.3187, 0.8845, 0.3761], ["H", "2i", 0.3285, 0.6844, 0.9615], ["H", "2i", 0.3402, 0.0856, 0.3829], ["H", "2i", 0.3397, 0.8763, 0.9449], ["O", "2i", 0.0837, 0.2863, 0.875], ["O", "2i", 0.3981, 0.4355, 0.9185], ["O", "2i", 0.4553, 0.1285, 0.9023], ["N", "2i", 0.2431, 0.7774, 0.9615], ["S", "2i", 0.3331, 0.3017, 0.8725]]}}, "measured": ["Measured at 213 K: a = 5.925 Å, b = 7.508 Å, c = 14.947 Å, α = 77.02°, β = 82.66° and γ = 86.15° (Chemical Communications, 2005; COD 7100378). The relaxed volume is 5.3% smaller. In the measured cell, the relaxed fractional coordinates put every atom but H within 0.19 Å of its measured place, and every H within 0.29 Å. A measured place of H is often rough, above all where it was found with X-rays, which hardly see H and put it too near the atom that it is bonded to."], "notes_on_the_results": {"notes": ["DFT reaches this structure both by itself and after a learned potential has taken the relaxation's first steps. No distortion of lower symmetry was looked for, except any that an order of spins or orbitals brings, so the crystal may be unstable against one.", "Its volume ends 5% smaller than in the measured structure from which it began. The calculation leaves out thermal and zero-point expansion.", "The strongest bonds, judged by their lengths, form separate C₁₄H₈O₆S₂ and C₅H₁₄N groups, and the shortest contact between those is H–O at 1.84 Å. Between atoms other than H it is O–N at 2.82 Å.", "No moments survive from a start with parallel spins.", "The band gap is indirect, from the zone-boundary point k = (0.5, 0, 0.5) to the zone-boundary point k = (0.5, 0.5, 0). The least direct gap lies at the zone-boundary point k = (0.5, 0.5, 0). Here k is in the reciprocal axes of the conventional cell."]}, "run_times": {"relaxation_and_ground_state": ["The learned potential PET-MAD, first guess at the structure, which DFT may not use (70 atoms): 52 s on 4 vCPUs (AMD EPYC).", "r²SCAN+rVV10 single point, 2 runs (70 atoms, 18 k-points, spin-polarised): 14 to 15 s each on 16 vCPUs (AMD EPYC).", "r²SCAN+rVV10 relaxation, 4 runs (70 atoms): from 18 s (12 k-points, 9 steps) to 34 s (18 k-points, 12 steps) on 16 vCPUs, summing to 1.7 min.", "r²SCAN+rVV10 single point with band energies, 2 runs (70 atoms, 18 k-points): 26 s (bands at 59 k-points) and 38 s (bands at 110 k-points) on 16 vCPUs.", "Together these used 55 vCPU-minutes."]}}